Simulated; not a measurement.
{"series": "Loss of a proton from In(III) with n × imidazole, at a net charge of +3", "what_changes": "the number of ligands, n", "about": "These values are gathered from the members' own records, and the series may have further members that aren't given here. A pair of members is compared in the methods that have both. The methods disagree on it if two put it in opposite orders, each by more than any stated margin, and it's otherwise too close to tell if one is within that margin. Signs are counted likewise. A percentage is null where the mean size is within the margin. Agreement between methods doesn't show that they're right.", "quantities": [{"quantity": "pKa, with 12 outer waters", "methods_and_checks": ["Single points in def2-TZVPD and SMD water, with any CCSD(T) in a local approximation (DLPNO) and near its basis limit, on B3LYP-D4's structures and vibrations of the lowest forms that a learned potential proposed, at 25 °C. Any CCSD(T) has ωB97M-V's outer waters. All methods share their arrangements, which scatter by about 6 kJ/mol a solute, so small differences between members may be chance. Against 183 pKa values of complexes and oxoacids that were measured, or follow from measured constants, ωB97M-V's values with 12 outer waters were 1.6 powers of ten off on average (26% of their mean size), with a mean error of −0.3. The other methods' average misses were: PBE0-D3(BJ) 2.2, r²SCAN-D4 2.6, CCSD(T) 2.1 (on 81). Between like-charged cases that differ only in the ion or the ligand, the 1548 changes were off by 55% of their measured mean size, and 90% of the 1221 of a power of ten or more had the right sign. Within one oxidation state, the 563 changes were off by 80% of their measured mean size, and 85% of the 362 of a power of ten or more had the right sign. The check of ωB97M-V, whose marks were 2 powers of ten, 50% and 85%, was missed. "], "members": [{"member": "n = 1", "note": "[In(C₃H₄N₂)(H₂O)₅]³⁺ ⇌ [In(C₃H₄N₂)(OH)(H₂O)₄]²⁺ + H⁺.", "ωB97M-V": 5.4, "PBE0-D3(BJ)": 4.0, "r²SCAN-D4": 3.4, "CCSD(T)": 5.1}, {"member": "n = 2", "note": "[In(C₃H₄N₂)₂(H₂O)₄]³⁺ ⇌ [In(C₃H₄N₂)₂(OH)(H₂O)₃]²⁺ + H⁺. Its record lists a doubt.", "ωB97M-V": 4.5, "PBE0-D3(BJ)": 3.6, "r²SCAN-D4": 2.5}], "agreement": {"margin": 0.5, "all methods": {"on_each_member's_sign": {"agree": 2, "disagree": 0}, "on_each_pair's_order": {"agree": 0, "disagree": 0, "too_close_to_tell": 1}}, "PBE0-D3(BJ) against ωB97M-V": {"on_each_member's_sign": {"agree": 2, "disagree": 0}, "on_each_pair's_order": {"agree": 0, "disagree": 0, "too_close_to_tell": 1}, "mean_difference": -1.15, "mean_absolute_difference_as_percent_of_the_mean_size": 23.2, "mean_absolute_difference_in_changes_between_members_as_percent_of_their_mean_size": 55.6}, "r²SCAN-D4 against ωB97M-V": {"on_each_member's_sign": {"agree": 2, "disagree": 0}, "on_each_pair's_order": {"agree": 1, "disagree": 0}, "mean_difference": -2.0, "mean_absolute_difference_as_percent_of_the_mean_size": 40.4, "mean_absolute_difference_in_changes_between_members_as_percent_of_their_mean_size": 0.0}}}, {"quantity": "pKa, with no outer waters", "methods_and_checks": ["Single points in def2-TZVPD and SMD water, with any CCSD(T) in a local approximation (DLPNO) and near its basis limit, on B3LYP-D4's structures and vibrations of the lowest forms that a learned potential proposed, at 25 °C. Each species' form was chosen by ωB97M-V, allowing for outer waters, and so needn't be its lowest without them, or in another method. Against 184 pKa values of complexes and oxoacids that were measured, or follow from measured constants, ωB97M-V's values with no outer waters were 3.7 powers of ten off on average (61% of their mean size), with a mean error of −1.6. The other methods' average misses were: PBE0-D3(BJ) 3.7, r²SCAN-D4 3.6, LC-ωPBE-D3(BJ) 3.8, CCSD(T) 4.3 (on 98). Between like-charged cases that differ only in the ion or the ligand, the 1583 changes were off by 91% of their measured mean size, and 87% of the 1256 of a power of ten or more had the right sign. Within one oxidation state, the 564 changes were off by 118% of their measured mean size, and 85% of the 363 of a power of ten or more had the right sign. The check of ωB97M-V, whose marks were 2 powers of ten, 50% and 85%, was missed. "], "members": [{"member": "n = 1", "note": "[In(C₃H₄N₂)(H₂O)₅]³⁺ ⇌ [In(C₃H₄N₂)(OH)(H₂O)₄]²⁺ + H⁺.", "ωB97M-V": -0.7, "PBE0-D3(BJ)": 1.7, "r²SCAN-D4": 0.1, "LC-ωPBE-D3(BJ)": 2.1, "CCSD(T)": 0.6}, {"member": "n = 2", "note": "[In(C₃H₄N₂)₂(H₂O)₄]³⁺ ⇌ [In(C₃H₄N₂)₂(OH)(H₂O)₃]²⁺ + H⁺. Its record lists a doubt.", "ωB97M-V": -1.4, "PBE0-D3(BJ)": 1.4, "r²SCAN-D4": -0.2, "LC-ωPBE-D3(BJ)": 1.7}], "agreement": {"margin": 0.5, "all methods": {"on_each_member's_sign": {"agree": 0, "disagree": 2}, "on_each_pair's_order": {"agree": 0, "disagree": 0, "too_close_to_tell": 1}}, "PBE0-D3(BJ) against ωB97M-V": {"on_each_member's_sign": {"agree": 0, "disagree": 2}, "on_each_pair's_order": {"agree": 0, "disagree": 0, "too_close_to_tell": 1}, "mean_difference": 2.6, "mean_absolute_difference_as_percent_of_the_mean_size": 247.6, "mean_absolute_difference_in_changes_between_members_as_percent_of_their_mean_size": 57.1}, "r²SCAN-D4 against ωB97M-V": {"on_each_member's_sign": {"agree": 0, "disagree": 0, "too_close_to_tell": 2}, "on_each_pair's_order": {"agree": 0, "disagree": 0, "too_close_to_tell": 1}, "mean_difference": 1.0, "mean_absolute_difference_as_percent_of_the_mean_size": 95.2, "mean_absolute_difference_in_changes_between_members_as_percent_of_their_mean_size": 57.1}, "LC-ωPBE-D3(BJ) against ωB97M-V": {"on_each_member's_sign": {"agree": 0, "disagree": 2}, "on_each_pair's_order": {"agree": 0, "disagree": 0, "too_close_to_tell": 1}, "mean_difference": 2.95, "mean_absolute_difference_as_percent_of_the_mean_size": 281.0, "mean_absolute_difference_in_changes_between_members_as_percent_of_their_mean_size": 42.9}}}]}